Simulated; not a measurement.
{"formula": "ScNiBC", "space_group": "P4/nmm", "property": "orbital make-up of the electronic states", "method": {"name": "r²SCAN, with Löwdin's projections of the states", "program": "our DFT code", "known_error": "In our tests on 61 crystals, our DFT code and VASP agreed within 0.05 eV on a centre and 1 point on a share nine times in ten, but another choice of orbitals often changes a share by 10 to 60% of itself, and typically moves a centre by 0.1 eV, or by 0.3 for an early metal's d and 0.7 for a metal's p."}, "notes": ["Our DFT code projects the states on free atoms' orbitals, made orthogonal by Löwdin's method, and our own script averages over energy, so counts and shares are approximate.", "A shell's centre is the mean energy of the middle 80% of its filled states, over all its element's atoms, and its marks are the means around their 10% and 90% points. Its count includes its share of the bonds, so a formally empty shell has one too.", "Energies are from the Fermi level, and states are counted down to −12 eV, or −17 for Sc 3d, B 2p and C 2p. A shell may have gaps between its marks, so its centre is a mean and needn't be a level. Weight in a distant band can pull a mark far out, and the centre too.", "Densities of states are of both spins, and are converged to about 5%, except beside narrow peaks and in dips. Those at the Fermi level are averaged over about 0.1 eV, so beside a steep edge they take in its tail.", "The rest of the states lies in shells that aren't named, such as most elements' outer s, or in no orbital, as between the atoms. Most metals' empty p shells aren't projected on, so their neighbours' counts and shares take in part of that weight.", "The d shell of Sc is wide enough to take in part of the neighbours' states, so its weight in the filled states and at the Fermi level can be too high."], "values": {"filled_shells": {"Sc 3d": {"electrons_per_atom": 1.7, "centre_eV": -2.91, "lower_mark_eV": null, "upper_mark_eV": -0.8}, "Ni 3d": {"electrons_per_atom": 8.8, "centre_eV": -2.47, "lower_mark_eV": -4.7, "upper_mark_eV": -1.2}, "B 2p": {"electrons_per_atom": 2.6, "centre_eV": null, "lower_mark_eV": null, "upper_mark_eV": -2.1}, "C 2p": {"electrons_per_atom": 3.4, "centre_eV": -2.99, "lower_mark_eV": -6.0, "upper_mark_eV": -1.0}}, "states_at_the_fermi_level_per_eV_per_atom": 0.17, "mean_states_per_eV_per_atom_in_ranges_from_the_fermi_level": {"−1.5 to 0 eV": 0.56, "−0.3 to 0 eV": 0.22, "0 to 0.3 eV": 0.13, "0 to 1.5 eV": 0.28}, "shares_at_the_fermi_level_percent": {"Sc 3d": 30, "Ni 3d": 24, "C 2p": 19, "B 2p": 16, "the rest": 11}, "states_at_the_fermi_level_per_eV_per_atom_of_its_element": {"Sc 3d": 0.21, "Ni 3d": 0.17, "B 2p": 0.11, "C 2p": 0.13}}, "structure": {"origin_choice": 2, "cell": {"a": 3.372, "c": 7.474}, "sites": [["Sc", "2c", 0.25, 0.25, 0.3481], ["Ni", "2a", 0.75, 0.25, 0], ["B", "2c", 0.25, 0.25, 0.8441], ["C", "2c", 0.25, 0.25, 0.6455]], "relaxed_in": "r²SCAN", "starting_structure": "a calculated one from the Alexandria database"}, "ground_state": {"method": "r²SCAN", "program": "our DFT code", "energy_above_hull_meV_per_atom": 0, "magnetic_order": "none"}, "notes_on_the_results": {"notes": ["Part of B 2p lies far down, among the s bands, which pull its lower mark down to −9.4 eV, and can pull its centre too, which comes out at −4.85 eV, so neither is given as a value.", "Part of Sc 3d lies far down, among the s bands, which pull its lower mark down to −8.6 eV, so that isn't given as a value.", "Within 1.5 eV of the Fermi level the density of states, per eV and atom and averaged over about 0.1 eV, is highest (1.51) at the lower end of that range. Within 1.5 eV of the Fermi level it is lowest (0.12) at +0.25 eV."]}, "run_times": {"this_property": ["Our DFT code, r²SCAN single point with density of states (8 atoms, 605 k-points, 3,249-point k-mesh for the density of states): 33 s on 4 vCPUs (AMD EPYC)."]}}